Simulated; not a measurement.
{"formula": "La2NiCu3Sb4", "space_group": "P-4m2", "property": "electric field gradients and quadrupole couplings", "method": {"name": "r²SCAN", "program": "our DFT code", "known_error": "In our tests on 74 crystals, 83 quadrupole couplings of various elements lay typically 10% from the measured ones, and within 25% four times in five, though small ones can be far off."}, "notes": ["The gradients are for atoms at rest. Vzz is the tensor's principal value of largest size. A coupling is the size of eQVzz/h, for the isotope's tabulated quadrupole moment Q (Stone, IAEA, INDC(NDS)-0833, 2021). A site's number counts its element's sites in the structure's order.", "Spin–orbit coupling is left out, which can move the gradients at and beside Sb. In our tests it moved some heavy elements' by next to nothing, and Bi's in Bi₂Se₃ by over half.", "The gradient at Ni is less sure than the known error says. In our repeats of gradients over 0.3 × 10²¹ V/m² that passed our other checks, our DFT code's and VASP's sizes differed by over a quarter at 17 of 48 sites of Ni and 12 of 44 of Ir, against 4% of all others."], "caution": "Some of these results are doubtful; see the notes after them.", "structure": {"cell": {"a": 4.568, "c": 10.299}, "sites": [["La", "2g", 0, 0.5, 0.2324], ["Ni", "1a", 0, 0, 0], ["Cu", "1b", 0.5, 0.5, 0], ["Cu", "2g", 0, 0.5, 0.6312], ["Sb", "1c", 0.5, 0.5, 0.5], ["Sb", "1d", 0, 0, 0.5], ["Sb", "2g", 0, 0.5, 0.8763]], "relaxed_in": "r²SCAN", "starting_structure": "a calculated one from the Alexandria database"}, "values": {"sites": {"La": {"Vzz_1e21_V_per_m2": -1.73, "asymmetry": 0.98, "isotope": "139La", "quadrupole_coupling_size_MHz": 8.61, "highest_NQR_line_MHz": 1.65}, "Ni": {"Vzz_1e21_V_per_m2": -0.57, "asymmetry": 0.0, "isotope": "61Ni", "quadrupole_coupling_size_MHz": 2.23, "highest_NQR_line_MHz": 1.12}, "Cu1": {"Vzz_1e21_V_per_m2": -0.78, "asymmetry": 0.0, "Vzz_axis": "along c", "isotope": "63Cu", "quadrupole_coupling_size_MHz": 4.17, "highest_NQR_line_MHz": 2.08}, "Cu2": {"Vzz_1e21_V_per_m2": -1.42, "asymmetry": 0.13, "Vzz_axis": "along c (towards a neighbouring Sb)", "isotope": "63Cu", "quadrupole_coupling_size_MHz": 7.55, "highest_NQR_line_MHz": 3.79}, "Sb1": {"Vzz_1e21_V_per_m2": -21.6, "asymmetry": 0.0, "isotope": "121Sb", "quadrupole_coupling_size_MHz": 284, "highest_NQR_line_MHz": 85.2}, "Sb2": {"Vzz_1e21_V_per_m2": -21.8, "asymmetry": 0.0, "isotope": "121Sb", "quadrupole_coupling_size_MHz": 286, "highest_NQR_line_MHz": 85.8}, "Sb3": {"Vzz_1e21_V_per_m2": -4.16, "asymmetry": 0.41, "isotope": "121Sb", "quadrupole_coupling_size_MHz": 54.7, "highest_NQR_line_MHz": 15.9}}}, "ground_state": {"method": "r²SCAN", "program": "our DFT code", "energy_above_hull_meV_per_atom": 86, "magnetic_order": "none"}, "notes_on_the_results": {"notes": ["By Löwdin's projections, Cu1's d orbitals hold 9.76 electrons, and dxy + dx²−y² − (dxz + dyz)/2 − dz² is +0.01, with z along the axis of Vzz; Cu2's d orbitals hold 9.75 electrons, and dxy + dx²−y² − (dxz + dyz)/2 − dz² is 0.00, with z along the axis of Vzz. These counts move charge from anions to cations, so they compare only between sites with like neighbours, and to about 0.03 electron. A positive imbalance makes Vzz more positive, but uneven p orbitals, which aren't counted, often outweigh it.", "At La, Ni, Sb1, Sb2 and Sb3, a coarser mesh of k-points may change the gradient by up to a quarter, or by 0.04 × 10²¹ V/m² where it is small.", "Where the asymmetry is near 1, Vzz's sign and axis say little."]}, "run_times": {"this_property": ["Our DFT code, r²SCAN single point with electric field gradients, 2 runs (10 atoms): 15 s (968 k-points) and 39 s (1,960 k-points) on 16 vCPUs (AMD EPYC).", "Our DFT code, r²SCAN single point (10 atoms, 432 k-points): 94 s on 4 vCPUs (Intel Xeon).", "Together these used 21 vCPU-minutes."]}}